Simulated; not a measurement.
{"formula": "SrWO4", "space_group": "I4_1/a", "property": "the optical frequencies, with the atoms that move in each", "method": {"name": "lattice dynamics at Γ, starting from the crystal as relaxed in MS2", "program": "VASP 6.6.1", "run_in": "MS2", "as_run": ["VASP calculated the vibrations at Γ from displacements in MS2, for the relaxed crystal."], "in_general": "The harmonic frequencies at the zone centre of the primitive cell are calculated in the ground state's own method and magnetic order, for a metal or an insulator. They leave out the longitudinal shift, anharmonicity and the rest of the zone, so they can't show that a crystal is stable. Against 15 or more crystals' measurements, r²SCAN's and HSE06's highest frequency was typically 2 or 3% off, more if soft. Our DFT code gives the force constants, or VASP the forces on displaced atoms, from which our own scripts take them. The scripts impose the crystal's symmetry and the acoustic sum rule, and find the modes."}, "notes": ["VASP calculated the vibrations at Γ from displacements in MS2, for the relaxed crystal."], "structure": {"origin_choice": 2, "cell": {"a": 5.425, "c": 11.939}, "sites": [["Sr", "4a", 0, 0.25, 0.125], ["W", "4b", 0, 0.25, 0.625], ["O", "16f", 0.1416, 0.0146, 0.7078]], "relaxed_in": "MS2", "starting_structure": "a calculated one from the Materials Project"}, "values": {"lowest_optical_vibration_at_Γ_in_cm⁻¹": 72, "highest_vibration_at_Γ_without_the_longitudinal_shift_in_cm⁻¹": 933}, "notes_on_the_results": {"notes": ["Optical vibrations at Γ in cm⁻¹, each with the element that has the largest share of its kinetic energy: 72 (80% W), 101 (×2, 67% W), 132 (×2, 82% Sr), 133 (×2, 75% O), 142 (70% Sr), 153 (×2, 50% Sr), 164 (93% Sr), 193 (100% O), 237 (100% O), 239 (×2, 92% O), 248 (90% O), 303 (×2, 90% O), 332 (99% O), 332 (100% O), 366 (96% O), 374 (×2, 95% O), 403 (98% O), 407 (100% O), 803 (90% O), 806 (×2, 88% O), 811 (×2, 88% O), 843 (88% O), 931 (100% O), 933 (100% O). In a polar crystal these are the transverse frequencies.", "Each element's frequency in cm⁻¹, if one of its atoms moved in every primitive cell, all in step, with the other atoms held, as a root mean square over sites and directions: Sr 138, W 303 and O 526. The root mean square of all the frequencies at Γ, with the three acoustic ones as zero, is 451 cm⁻¹."]}, "run_times": {"this_calculation": ["VASP, MS2 forces in one displaced cell for Γ phonons, 14 runs (12 atoms, 75 k-points): 1.7 to 3.9 min each on 16 vCPUs (AMD EPYC), summing to 39 min."]}}